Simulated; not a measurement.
{"formula": "C14H18N4O4S2", "space_group": "P-1", "property": "band gap", "method": {"name": "HSE06, without phonons or spin–orbit coupling, but for the values that name the coupling", "program": "dft", "known_error": ""}, "notes": ["Coordinates of k are in the reciprocal axes of the conventional cell."], "structure": {"cell": {"a": 6.162, "b": 7.798, "c": 9.449, "alpha": 80.3, "beta": 80.6, "gamma": 71.28}, "sites": [["C", "2i", 0.0211, 0.1655, 0.0214], ["C", "2i", 0.0584, 0.7681, 0.3381], ["C", "2i", 0.1873, 0.874, 0.9318], ["C", "2i", 0.2064, 0.0411, 0.9542], ["C", "2i", 0.3656, 0.5638, 0.8539], ["C", "2i", 0.3815, 0.7413, 0.8605], ["C", "2i", 0.4095, 0.8183, 0.4437], ["H", "2i", 0.0122, 0.0836, 0.6704], ["H", "2i", 0.0391, 0.2945, 0.0374], ["H", "2i", 0.0767, 0.2973, 0.6494], ["H", "2i", 0.1812, 0.7245, 0.2445], ["H", "2i", 0.1377, 0.3066, 0.2982], ["H", "2i", 0.3111, 0.9623, 0.4259], ["H", "2i", 0.3655, 0.0743, 0.918], ["H", "2i", 0.5145, 0.7722, 0.3447], ["H", "2i", 0.5161, 0.7892, 0.5312], ["O", "2i", 0.0437, 0.7842, 0.6177], ["O", "2i", 0.2657, 0.3599, 0.252], ["N", "2i", 0.3591, 0.4191, 0.8462], ["N", "2i", 0.4316, 0.2186, 0.1958], ["S", "2i", 0.208, 0.6909, 0.495]], "relaxed_in": "r²SCAN+rVV10", "starting_structure": "a measured one from the Crystallography Open Database"}, "values": {"band_gap_eV": 3.21, "gap_type": "indirect", "valence_top_at": "Γ", "conduction_bottom_at": "zone-boundary point k = (0.5, 0, 0.5)", "least_direct_gap_eV": 3.28, "least_direct_gap_at": "zone-boundary point k = (0.5, 0, 0.5)", "band_gap_with_spin_orbit_eV": 3.21}, "ground_state": {"method": "r²SCAN+rVV10", "program": "dft", "energy_above_hull_meV_per_atom": 343, "band_gap_eV": 2.43, "magnetic_order": "none"}, "notes_on_the_results": {"notes": ["Spin–orbit coupling doesn't change the gap in r²SCAN on this structure, and so is taken not to change HSE06's."]}, "run_times": {"this_property": ["HSE06 single point with band energies (42 atoms, 24 k-points, bands at 4 k-points): 26 s on 16 vCPUs (AMD EPYC).", "r²SCAN single point, 2 runs (42 atoms): 6 s (24 k-points) and 11 s (100 k-points) on 16 vCPUs (AMD EPYC).", "r²SCAN single point with band energies, 3 runs (42 atoms, 24 k-points): from 7 s (bands at 116 k-points) to 13 s (bands at 52 k-points) on 16 vCPUs (AMD EPYC), summing to 27 s.", "r²SCAN+SOC single point with band energies (42 atoms, 24 k-points, with a search for the band edges over many further k-points): 24 s on 16 vCPUs (AMD EPYC).", "Together these used 25 vCPU-minutes.", "Of these, the runs added for a study of the band edges with spin–orbit coupling (methods run: r²SCAN, r²SCAN+SOC) used 18 vCPU-minutes.", "A calculation may also rest on runs that weren't added for it."]}}